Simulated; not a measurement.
{"material": "amorphous Sn₆₀Mg₂₉Zn₁₁ oxide", "family": "amorphous oxide semiconductors", "design": {"base": "Sn", "second": "Zn", "second_percent": 11, "third": "Mg", "third_percent": 29, "fourth": null, "fourth_percent": 0}, "nominal_atomic_percent": {"Mg": 11.15, "O": 61.54, "Sn": 23.08, "Zn": 4.23}, "method": "One cell of this glass, which learned potentials quenched from the melt and DFT then relaxed. One cell's values scatter about the glass's. Springs kept the hot anions from pairing. So fast a quench leaves more disorder than a real glass has, and the composition may really crystallise or unmix. VASP then calculated the cells in r²SCAN+rVV10 at one k-point, without spin. A cell counts as relaxed if no force is over 0.15 eV/Å. A learned potential proposes how the ions follow a strain or a field, and directions in which it slides are pinned. That can leave one cell's modulus a fifth too high. The moduli are Voigt's averages, an upper bound. Neighbours are counted within 1.32 times the cation's usual distance to its three nearest anions, and their means are over the cations. The mean bond length averages each kind of bond's median. The formation energy is from the elements' crystals and molecules, whose runs had their own cutoff and k-meshes, with no correction. The electrons' responses are plain r²SCAN's. ε∞ is from our DFT code, by perturbation theory on a 3×3×3 mesh, with the cells as VASP had relaxed them. The ions' part of κ is VASP's, with Born charges from a finite field at one k-point. The spectrum is VASP's, of independent electrons on a 3×3×3 mesh, with the empty bands raised by HSE06's shift. Tauc's line is fitted where α is 30,000 to 200,000 per cm, and no gap is given where it ends well below the cells' lowest transitions. The index is at 633 nm, from our DFT code's ε∞, with that spectrum's dispersion.", "check_against_measurements": {"summary": "Against measurements on dense films and bulk glasses of oxides and oxynitrides, this method's mean error, and its root-mean-square error in a change, were: density 1% low and 5% (45 cases); Young's modulus 18% low and 21% (29 cases); index 1% high and 3% (34 cases); dielectric constant κ 3% low and 37% (76 cases); Tauc gap 13% low and 23% (31 cases, and 1 with no value). Over amorphous materials of all sorts, they were 1% high and 2% for 50 bond lengths, and 1% high and 13% for 53 coordination numbers. No formation energy or thermal conductivity was compared. Those cases had ε∞ from VASP's finite field at one k-point, so the index and κ with our DFT code's ε∞ haven't been compared with measurements.", "properties": {"density": {"bar": "met", "least_change_taken_as_resolved": "12%"}, "Young's modulus": {"bar": "missed, with an error in a change of 21% (23% among films), against a bar of 11% and 64% for predicting no change", "least_change_taken_as_resolved": "26%"}, "refractive index": {"bar": "missed, with an error in a change of 4.1% among films, against a bar of 3.5% and 19% for predicting no change", "least_change_taken_as_resolved": "7%"}, "dielectric constant κ": {"bar": "missed, with an error in a change of 37% (45% among films), against a bar of 15% and 90% for predicting no change", "least_change_taken_as_resolved": "57%"}, "mean bond length": {"bar": "missed, with an error in a change of 2.7% among films, against a bar of 2% and 22% for predicting no change", "least_change_taken_as_resolved": "4%"}, "mean coordination number": {"bar": "missed, with an error in a change of 13% (15% among films), against a bar of 10% and 69% for predicting no change", "least_change_taken_as_resolved": "17%"}}}, "atoms_in_the_cell": {"Mg": 11, "O": 62, "Sn": 23, "Zn": 5}, "density_g_per_cm3": 5.873, "youngs_modulus_gpa": 136.215, "mean_coordination": 5.564, "mean_bond_length_angstrom": 2.061, "formation_energy_ev_per_atom": -2.003, "static_dielectric_constant": 13.426, "refractive_index": 2.045, "bulk_modulus_gpa": 123.187, "shear_modulus_gpa": 51.765, "electronic_dielectric_constant": 3.999, "hse06_gap_between_levels_at_gamma_ev": 2.43, "failures": [], "structure_from_the_learned_potential": {"cubic_cell_side_angstrom": 10.708, "positions_angstrom": {"Mg": [[8.464, 7.401, 8.214], [2.928, 8.919, 6.338], [1.285, 8.953, 2.95], [9.697, 9.66, 4.909], [3.094, 0.715, 3.522], [3.247, 6.887, 0.665], [8.256, 10.102, 9.339], [0.751, 10.663, 0.397], [9.218, 9.571, 1.92], [10.362, 4.71, 8.308], [7.82, 5.248, 6.374]], "O": [[8.663, 1.493, 2.435], [7.842, 9.998, 4.187], [7.354, 1.357, 9.408], [8.025, 6.915, 2.01], [4.636, 8.212, 0.15], [6.598, 6.007, 10.676], [2.207, 10.388, 1.784], [4.284, 1.487, 5.033], [3.744, 6.954, 5.022], [7.061, 8.534, 9.702], [0.993, 5.579, 4.454], [10.512, 10.321, 3.204], [0.64, 1.871, 1.104], [5.615, 7.485, 2.726], [4.371, 4.946, 7.587], [4.173, 7.782, 7.629], [4.816, 10.289, 2.707], [2.807, 7.403, 2.554], [10.45, 7.829, 4.358], [6.762, 7.082, 5.285], [7.368, 4.367, 2.235], [9.489, 6.068, 7.036], [9.828, 8.623, 9.209], [5.24, 9.428, 5.393], [0.939, 4.316, 9.774], [4.0, 2.379, 2.464], [6.383, 9.995, 7.698], [8.563, 5.138, 4.427], [1.839, 7.154, 10.073], [1.971, 2.436, 7.304], [6.959, 1.552, 6.236], [3.937, 5.302, 10.297], [0.096, 8.64, 1.257], [9.39, 0.051, 0.224], [3.273, 4.162, 4.892], [1.296, 10.689, 9.165], [6.641, 6.405, 7.82], [9.89, 3.111, 7.195], [4.694, 4.942, 2.723], [4.742, 1.909, 8.105], [1.546, 1.861, 4.296], [9.114, 3.504, 0.069], [9.255, 6.109, 9.718], [3.416, 2.195, 10.392], [2.238, 4.662, 1.736], [9.577, 2.037, 4.761], [0.359, 0.015, 6.059], [3.506, 10.466, 7.334], [10.266, 3.588, 2.748], [4.443, 10.554, 9.893], [2.636, 9.512, 4.407], [8.978, 8.846, 6.707], [5.782, 3.527, 10.545], [1.19, 8.283, 7.021], [7.372, 3.958, 8.015], [6.619, 2.235, 3.741], [9.339, 0.548, 8.143], [10.324, 5.778, 1.36], [7.32, 9.594, 1.549], [6.439, 1.325, 1.073], [1.397, 5.418, 7.302], [6.011, 4.697, 5.093]], "Sn": [[5.194, 8.915, 8.886], [0.367, 6.75, 6.033], [3.986, 3.775, 1.017], [8.171, 2.107, 7.631], [5.138, 6.429, 6.401], [2.807, 5.612, 3.584], [6.533, 7.906, 0.899], [5.422, 1.627, 10.01], [0.057, 1.555, 3.024], [4.869, 3.19, 4.14], [8.34, 5.298, 0.691], [10.679, 7.317, 10.55], [0.49, 3.884, 0.921], [5.806, 4.937, 9.072], [8.368, 1.704, 0.468], [5.236, 0.557, 6.512], [6.717, 0.323, 2.906], [6.747, 5.956, 3.529], [4.29, 8.601, 3.782], [2.828, 1.156, 8.617], [10.661, 9.76, 7.756], [8.398, 3.245, 3.635], [0.463, 1.986, 6.045]], "Zn": [[3.811, 10.029, 0.944], [10.114, 6.131, 3.34], [2.345, 5.554, 9.054], [2.758, 4.122, 6.717], [7.187, 9.034, 5.801]]}}, "structure_relaxed_by_dft": {"cubic_cell_side_angstrom": 10.687, "positions_angstrom": {"Mg": [[8.44, 7.389, 8.2], [2.901, 8.905, 6.331], [1.277, 8.921, 2.948], [9.694, 9.651, 4.91], [3.08, 0.711, 3.508], [3.238, 6.88, 0.659], [8.241, 10.077, 9.332], [0.738, 10.632, 0.404], [9.178, 9.541, 1.955], [10.342, 4.705, 8.293], [7.804, 5.232, 6.359]], "O": [[8.645, 1.491, 2.432], [7.845, 9.963, 4.145], [7.342, 1.351, 9.389], [8.008, 6.911, 2.001], [4.616, 8.199, 0.134], [6.585, 5.997, 10.648], [2.194, 10.361, 1.785], [4.272, 1.476, 5.025], [3.733, 6.934, 4.999], [7.045, 8.506, 9.667], [0.976, 5.556, 4.442], [10.5, 10.302, 3.206], [0.651, 1.866, 1.097], [5.59, 7.469, 2.702], [4.354, 4.931, 7.575], [4.16, 7.758, 7.599], [4.794, 10.273, 2.695], [2.784, 7.385, 2.544], [10.444, 7.825, 4.345], [6.742, 7.066, 5.255], [7.364, 4.357, 2.222], [9.462, 6.054, 7.026], [9.803, 8.611, 9.2], [5.246, 9.418, 5.365], [0.945, 4.317, 9.756], [3.989, 2.373, 2.465], [6.374, 9.982, 7.684], [8.538, 5.127, 4.418], [1.84, 7.153, 10.045], [1.968, 2.419, 7.304], [6.957, 1.559, 6.21], [3.935, 5.299, 10.28], [0.077, 8.622, 1.269], [9.373, 0.047, 0.237], [3.257, 4.152, 4.883], [1.303, 10.655, 9.159], [6.623, 6.391, 7.793], [9.878, 3.112, 7.184], [4.7, 4.936, 2.721], [4.74, 1.914, 8.086], [1.55, 1.865, 4.294], [9.104, 3.499, 0.066], [9.234, 6.101, 9.694], [3.413, 2.208, 10.37], [2.238, 4.645, 1.74], [9.551, 2.023, 4.764], [0.383, 0.016, 6.06], [3.514, 10.431, 7.336], [10.246, 3.583, 2.748], [4.434, 10.539, 9.873], [2.625, 9.49, 4.403], [8.966, 8.828, 6.688], [5.787, 3.525, 10.525], [1.179, 8.258, 7.014], [7.367, 3.951, 8.011], [6.6, 2.24, 3.731], [9.33, 0.548, 8.136], [10.308, 5.767, 1.357], [7.289, 9.59, 1.519], [6.417, 1.338, 1.078], [1.394, 5.402, 7.281], [5.991, 4.687, 5.1]], "Sn": [[5.172, 8.899, 8.856], [0.358, 6.731, 6.018], [3.993, 3.77, 1.018], [8.163, 2.102, 7.619], [5.12, 6.404, 6.375], [2.787, 5.599, 3.576], [6.512, 7.894, 0.885], [5.417, 1.626, 9.993], [0.06, 1.555, 3.017], [4.852, 3.18, 4.143], [8.328, 5.291, 0.683], [10.662, 7.306, 10.533], [0.493, 3.872, 0.918], [5.794, 4.929, 9.051], [8.353, 1.703, 0.467], [5.236, 0.556, 6.498], [6.691, 0.328, 2.898], [6.715, 5.937, 3.508], [4.278, 8.584, 3.772], [2.83, 1.147, 8.612], [10.649, 9.74, 7.751], [8.383, 3.235, 3.633], [0.466, 1.986, 6.034]], "Zn": [[3.797, 9.998, 0.938], [10.086, 6.131, 3.326], [2.353, 5.551, 9.022], [2.759, 4.096, 6.716], [7.187, 9.004, 5.77]]}}, "run_times": ["r²SCAN response to a field in our DFT code, 4 runs (99 to 101 atoms): 26 to 30 s each on one H100."]}